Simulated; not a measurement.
{"formula": "AgGa5Te8", "space_group": "P-42m", "property": "band gap under pressure", "method": {"name": "r²SCAN+rVV10, from cells of slightly less and more volume with the shape and atoms relaxed, at 0 K", "program": "dft", "known_error": "In our tests of r²SCAN on nine mostly stiff crystals without moments, the gap's dE/d ln V was on average 1.0 eV from the measured one and its dE/dP 7 meV per GPa, though a soft crystal's error per GPa can be many times that."}, "notes": ["The slopes leave out spin–orbit coupling, which can change them.", "The remaining notes are on the crystal's structure and ground state.", "r²SCAN+rVV10 puts Cu's and Ag's filled d levels too high, so such a compound's gap is typically 0.6 to 1.1 eV too narrow, and can close.", "With spin–orbit coupling a gap in r²SCAN+rVV10 is usually too narrow, so it needn't be nearer the real one than the gap without."], "caution": "Some of these results are doubtful; see the notes after them.", "structure": {"cell": {"a": 5.921, "c": 12.251}, "sites": [["Ag", "1a", 0, 0, 0], ["Ga", "1b", 0.5, 0.5, 0.5], ["Ga", "4m", 0, 0.5, 0.2512], ["Te", "4n", 0.2301, 0.2301, 0.3877], ["Te", "4n", 0.2716, 0.2716, 0.8742]], "relaxed_in": "r²SCAN+rVV10", "starting_structure": "a calculated one, made by putting other elements into a structure from the Materials Project or the Crystallography Open Database and relaxing it with the learned potential PET-OMat"}, "values": {"gap_slope_with_pressure_meV_per_GPa": null, "gap_slope_with_log_volume_eV": null, "least_direct_gap_slope_with_log_volume_eV": null, "hydrostatic_bulk_modulus_GPa": 35.3}, "ground_state": {"method": "r²SCAN+rVV10", "program": "dft", "energy_above_hull_meV_per_atom": 6, "band_gap_eV": 0.59, "band_gap_with_spin_orbit_eV": 0.48, "magnetic_order": "none"}, "notes_on_the_results": {"notes": ["With 2% less and more volume (steps of 0.02 in ln V), and the shape and atoms relaxed, the pressure changes by +0.74 and −0.67 GPa, which is a bulk modulus of 35.3 GPa. Each 1% of volume changes a by 0.27% and c by 0.46%.", "The r²SCAN+rVV10 gap changes by +17 meV when squeezed and by −31 meV when stretched. Those make no single slope. The squeezed side alone gives a dE/d ln V of −0.85 eV and the stretched side −1.55, and neither counts as a result.", "The least direct gap changes by +3 meV when squeezed and by −18 meV when stretched. Those make no single slope. The squeezed side alone gives a dE/d ln V of −0.17 eV and the stretched side −0.91, and neither counts as a result.", "The remaining notes are on the crystal's structure and ground state.", "Another structure of this formula, one built by analogy with a form of AgIn₅Te₈, in space group C2, lies 6 meV per atom below the crystal."]}, "run_times": {"this_property": ["r²SCAN+rVV10 relaxation in a fixed cell, 5 runs (14 atoms, 100 k-points): from 13 s (1 step) to 36 s (5 steps) on 16 vCPUs (AMD EPYC), summing to 1.9 min.", "r²SCAN+rVV10 single point with band energies, 3 runs (14 atoms, 64 k-points, bands at 47 k-points): 14 to 22 s each on 16 vCPUs (AMD EPYC), summing to 55 s.", "Together these used 44 vCPU-minutes."]}}